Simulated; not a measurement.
{"formula": "Bi12TiO20", "space_group": "I23", "property": "the band gap in LAK, TASK, mTASK or HLE17, semilocal stand-ins for a hybrid", "method": {"name": "a meta-GGA made for gaps, starting from the crystal as relaxed in r²SCAN", "program": "VASP 6.6.1", "settings": {"functional": "HLE17"}, "run_in": "HLE17", "in_general": "Each meta-GGA is self-consistent on the ground state's structure and magnetic order, without spin–orbit coupling. Against measured gaps, our mean signed errors for s–p semiconductors and for insulators over 4.5 eV were: TASK +0.1 and −0.5 eV, mTASK +0.4 and +0.5, LAK −0.2 and −2.4, HLE17 −0.3 and −1.7, and r²SCAN −0.6 and −2.5. All were low for oxides with empty d shells, and TASK averaged −0.7 in oxides and fluorides. VASP gives the levels, and our own scripts find the band edges. Any check in GPAW calls Libxc through a wrapper of our own for LAK and HLE17, and makes some of its PAW files afresh.", "caveats": ["HLE17's authors scaled its exchange and correlation empirically, partly to match semiconductors' measured band gaps, and this crystal may have been among those used."]}, "values": {"band_gap_in_HLE17_in_eV": 3.25, "excess_of_the_least_direct_gap_over_the_band_gap_in_HLE17_in_eV": 0.32}, "structure": {"cell": {"a": 10.217}, "sites": [["Bi", "24f", 0.0159, 0.1769, 0.3189], ["Ti", "2a", 0, 0, 0], ["O", "8c", 0.1932, 0.1932, 0.1932], ["O", "8c", 0.3967, 0.3967, 0.3967], ["O", "24f", 0.0125, 0.3667, 0.7478]], "relaxed_in": "r²SCAN", "starting_structure": "a calculated one from the Materials Project"}, "notes_on_the_results": {"notes": ["Band gap in HLE17, by VASP, on the structure that r²SCAN gave: 3.25 eV, indirect, from Γ to H. The least direct gap is 3.57 eV, at a point near k = (0.53, 0, 0). Here k is in the reciprocal axes of the conventional cell.", "Band gap in r²SCAN itself, by our DFT code in the ground state: 2.86 eV, indirect, from Γ to H."]}, "run_times": {"this_calculation": ["VASP, HLE17 ground state and band-edge search (33 atoms, 3×3×3 k-mesh): 46 min on 16 vCPUs (AMD EPYC)."]}}